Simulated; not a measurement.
{"formula": "Si", "space_group": "Fd-3m", "property": "point defect", "of": {"defect": "interstitial O"}, "method": {"name": "r²SCAN supercell at one k-point, searched from several starting structures in PBEsol, corrected for its size, and set against HSE06's band edges, with the energies from a larger supercell of 256 atoms", "program": "VASP 6.6.1, with our DFT code for the band edges and the permittivity, and pydefect 0.10.1 for the correction", "known_error": "This sort of defect wasn't checked systematically, but donors' levels deeper than 0.1 eV were 0.4 eV from measured ones on average, and anion vacancies' 0.6 eV; formation energies were 0.5 eV off for Schottky and Frenkel pairs, nearly all in halides, and a like calculation of neutral oxygen vacancies was 0.8 eV off; those tests had no larger supercell. None of our checks against measurement used the larger supercell that is used here, or its k-point."}, "notes": ["Charges from 0 to −2 were calculated, in a supercell of 54 atoms whose images lie 11.5 Å apart. There, at one mean-value k-point, away from Γ, VASP relaxed ten defect structures with PBEsol, and then, with r²SCAN, the best at each charge that the defect held. A relaxation stops, often at its first step in the second functional, once it is predicted to gain under 4 meV more in the first or 8 meV in the second, and that gain is counted. One that runs out of steps may have up to 50 meV left. The size correction (after Kumagai and Oba) uses a static permittivity of 11.7.", "O₂ is taken as no richer than at 1000 K and 1 bar, and all else is at 0 K.", "Only the nearest neighbours are listed, so longer bonds may be left out."], "caution": "Some of these results are doubtful; see the notes after them.", "values": {"host_band_gap_eV": 1.15, "stable_charges": [0], "further_charges_may_be_stable": true, "transition_levels": [], "formation_energy_with_fermi_level_at_valence_band_top_eV": {"0": 1.73}, "formation_energy_with_fermi_level_in_mid_gap_eV": 1.73, "growth_for_these_energies": {"favours_the_defect": "most", "chemical_potentials_from_elements_at_0_K_eV": {"O": -4.53}, "in_equilibrium_with": ["solid SiO₂ from the Materials Project"]}}, "structure": {"origin_choice": 2, "cell": {"a": 5.444}, "sites": [["Si", "8a", 0.125, 0.125, 0.125]], "relaxed_in": "r²SCAN", "starting_structure": "a measured one from the Crystallography Open Database"}, "ground_state": {"method": "r²SCAN", "program": "our DFT code", "energy_above_hull_meV_per_atom": 0, "magnetic_order": "none"}, "notes_on_the_results": {"notes": ["Aligned by the mean electrostatic potential, HSE06's valence-band top lies 0.27 eV below r²SCAN's, and its conduction-band bottom 0.09 eV above r²SCAN's, whose gap is 0.79 eV with the supercell's settings. Unless it is said below, a deep level stays put while those edges move, so its depth changes by that edge's shift.", "With r²SCAN, VASP also relaxed the states that come within 1 eV of being stable in a larger supercell, of 256 atoms whose images lie 18.9 Å apart, and corrected them likewise. That changed their energies by +0.25 eV at 0. That cell is body-centred cubic, and its one k-point, the zone's corner P, at (¼, ¼, ¼), keeps the whole symmetry of a tetrahedral site. The first cell's k-point doesn't, and so it splits degenerate levels, and can lower a defect's energy and distort it falsely. So a distortion that is described here may be partly or wholly false. The results include those changes, while the structures and the energy of any state that wasn't run there are the first cell's. Counting from the valence-band top, the first cell alone gave no level in the gap. A still larger cell might move the formation energy by up to as much again, either way.", "The defect is neutral at every Fermi level, with no level in the gap.", "At a charge of 0, it has 2 Si at 1.64 Å.", "From its element at 0 K, whatever else that would form, it costs 4.53 eV less.", "No run was made at a positive charge, since the search stops where PBEsol shows no level of the defect's own for more holes, so such a state isn't ruled out.", "With the Fermi level at the valence-band top, the formation energy is 6.08 eV at a charge of −1 and 6.53 eV at −2. By these runs those charges are never stable, and in a larger cell the defect may not keep them.", "The remaining notes are on the crystal's structure and ground state.", "At its size, the gap in r²SCAN is typically 20 to 40% too narrow, by our tests, and can be under half the real one."]}, "run_times": {"this_property": ["Our DFT code, r²SCAN single point (2 atoms, 6×6×6 k-mesh): 5 s on 4 vCPUs (Intel Xeon).", "Our DFT code, HSE06 single point with band energies (2 atoms, 7×7×7 k-mesh, bands at 3 k-points): 4 s on 16 vCPUs (Intel Xeon).", "Our DFT code, r²SCAN single point with band energies (2 atoms, 432 k-points, bands at 4 k-points): 5 s on 4 vCPUs (Intel Xeon).", "Our DFT code, r²SCAN DFPT Γ-point phonons, permittivity and Born charges with their ground state (2 atoms, 7×7×7 k-mesh, 12×12×12 k-mesh for the density and further k-points of its own for the field's response): 14 s on 4 vCPUs (Intel Xeon).", "pydefect, finite-size charge corrections, 6 runs: 2 s each on 4 vCPUs (Intel Xeon), summing to 12 s.", "Its runs, timed or not, include those on the perfect crystal, and any on an element, but not those behind its hull of competing phases."]}}